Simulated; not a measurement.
{"formula": "C6H15NO8", "space_group": "P2_1", "property": "refractive index and optical absorption", "method": {"name": "r²SCAN+rVV10 by independent particles, moved to HSE06's gap, without excitons, local fields, phonons or spin–orbit coupling", "program": "dft", "known_error": "In our tests on 54 crystals with direct gaps over 1.2 eV, it missed the refractive index measured below the gap by 3% on average, while Abbe numbers were about a quarter too high, and absorption near the edge was often only half the measured."}, "notes": ["Local fields would lower the index and the absorption most for light polarised perpendicular to its chains.", "The onsets share the error of HSE06's gap. In our tests on 19 crystals other than halides to which it gave over 6 eV, HSE06 missed the measured gap, mostly an edge of absorption, by 0.65 eV on average, and was usually too narrow.", "The remaining notes are on the crystal's structure and ground state.", "The gap in r²SCAN+rVV10 is typically 20 to 30% too narrow, by our tests."], "values": {"refractive_index_at_long_wavelengths": 1.56, "electronic_permittivity": 2.42, "refractive_index_at_589_nm": 1.57, "refractive_index_at_589_nm_by_polarisation": {"nearly perpendicular to the bc plane": 1.52, "along b": 1.57, "at 3° from c": 1.61}, "birefringence_at_long_wavelengths": 0.081, "birefringence_at_589_nm": 0.085, "abbe_number": 70, "onset_of_direct_absorption_at_1_per_μm_eV": 6.47, "onset_above_band_gap_eV": 0.11, "onset_of_direct_absorption_at_10_per_μm_eV": 6.76, "direct_absorption_at_589_nm_per_μm": 0, "efficiency_of_an_ideal_solar_cell_0.5_μm_thick_by_direct_absorption_percent": 0.0}, "structure": {"cell": {"a": 7.382, "b": 7.473, "c": 8.617, "beta": 92.51}, "sites": [["C", "2a", 0.1552, 0, 0.3379], ["C", "2a", 0.2048, 0.1892, 0.2868], ["C", "2a", 0.2917, 0.71, 0.4223], ["C", "2a", 0.2959, 0.6433, 0.9377], ["C", "2a", 0.334, 0.9024, 0.3793], ["C", "2a", 0.3259, 0.8352, 0.8891], ["H", "2a", 0.0552, 0.3545, 0.7391], ["H", "2a", 0.0133, 0.6359, 0.9548], ["H", "2a", 0.0755, 0.0111, 0.4417], ["H", "2a", 0.1252, 0.7165, 0.1127], ["H", "2a", 0.1277, 0.4953, 0.0768], ["H", "2a", 0.1889, 0.8223, 0.6884], ["H", "2a", 0.2457, 0.2467, 0.582], ["H", "2a", 0.2243, 0.116, 0.7263], ["H", "2a", 0.2849, 0.5557, 0.837], ["H", "2a", 0.3145, 0.4579, 0.3576], ["H", "2a", 0.3257, 0.9233, 0.9901], ["H", "2a", 0.3964, 0.9658, 0.4838], ["H", "2a", 0.4107, 0.6004, 0.0122], ["H", "2a", 0.4601, 0.8414, 0.8395], ["H", "2a", 0.4488, 0.3438, 0.7339], ["O", "2a", 0.0552, 0.9098, 0.2187], ["O", "2a", 0.1746, 0.2408, 0.1516], ["O", "2a", 0.189, 0.9002, 0.7809], ["O", "2a", 0.2081, 0.6739, 0.539], ["O", "2a", 0.2355, 0.2433, 0.6962], ["O", "2a", 0.2807, 0.283, 0.3958], ["O", "2a", 0.3485, 0.5922, 0.3251], ["O", "2a", 0.442, 0.9179, 0.2506], ["N", "2a", 0.1291, 0.6203, 0.0266]], "relaxed_in": "r²SCAN+rVV10", "starting_structure": "a measured one from the Crystallography Open Database"}, "ground_state": {"method": "r²SCAN+rVV10", "program": "dft", "energy_above_hull_meV_per_atom": 132, "magnetic_order": "none"}, "notes_on_the_results": {"notes": ["Every transition is moved up by 1.35 eV, which makes the least direct gap 6.47 eV, as in HSE06. The band gap in HSE06 is 6.36 eV, and without phonons nothing is absorbed between the two.", "The transition across r²SCAN+rVV10's least direct gap, at Γ, is weak: its Kane energy 2|p|²/m is 0.02 eV, as a mean over polarisations. That is summed over the 2 transitions within about 0.03 eV of the lowest. The first transition at that point whose mean Kane energy is 1 eV or more lies 1.65 eV higher.", "Some polarisation reaches 1 per μm at 6.47 eV, and at 7.04 eV all of them do, a spread of 0.57 eV. The first polarisation lies along b and the last at 24° from a, 90° apart.", "Up to 13 eV, the mean ε₂, smoothed, has peaks of 0.33 at 6.8 eV, 0.81 at 7.7 eV, 1.5 at 8.3 eV and 1.7 at 10.5 eV.", "The remaining notes are on the crystal's structure and ground state.", "Its volume ends 5% smaller than in the measured structure from which it began. The calculation leaves out thermal and zero-point expansion."]}, "run_times": {"this_property": ["HSE06 single point with band energies (60 atoms, 12 k-points, bands at 7 k-points): 64 s on 16 vCPUs (AMD EPYC).", "r²SCAN+rVV10 single point with independent-particle optics, 2 runs (60 atoms, 36 k-points): 31 s (1 k-point for the optics, 90 empty bands) and 4.6 min (128 empty bands) on 16 vCPUs (AMD EPYC).", "Together these used 99 vCPU-minutes."]}}